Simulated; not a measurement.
{"formula": "CdSnSbP", "space_group": "Cc", "property": "point defect", "of": {"defect": "Ce on Cd's site"}, "method": {"name": "r²SCAN+rVV10 supercell at one k-point, searched from several starting structures in PBEsol, corrected for its size, and set against HSE06's band edges", "program": "VASP 6.6.1, with our DFT code for the band edges and the permittivity, and pydefect 0.10.1 for the correction", "known_error": "Levels of a 4f shell weren't checked against measurement, but in r²SCAN Eu's lay 1.1 and 2.9 eV nearer the valence band, in two crystals, than an empirical model of spectra puts them; formation energies were 0.5 eV off for Schottky and Frenkel pairs, nearly all in halides, and a like calculation of neutral oxygen vacancies was 0.8 eV off."}, "notes": ["Only the nearest neighbours are listed, so longer bonds may be left out."], "caution": "Some of these results are doubtful; see the notes after them.", "structure": {"cell": {"a": 8.801, "b": 8.81, "c": 7.432, "beta": 125.24}, "sites": [["Cd", "4a", 0, 0.1485, 0], ["Sn", "4a", 0.0355, 0.3877, 0.5012], ["Sb", "4a", 0.1457, 0.121, 0.7504], ["P", "4a", 0.1446, 0.3806, 0.251]], "relaxed_in": "r²SCAN+rVV10", "starting_structure": "a calculated one from the Open Quantum Materials Database"}, "values": {"stable_charges": null, "transition_levels": null, "formation_energy_with_fermi_level_at_valence_band_top_eV": null, "formation_energy_with_fermi_level_in_mid_gap_eV": null}, "ground_state": {"method": "r²SCAN+rVV10", "program": "our DFT code", "energy_above_hull_meV_per_atom": 20, "magnetic_order": "none"}, "notes_on_the_results": {"notes": ["Charges from +2 to −4 were calculated, in a supercell of 48 atoms whose images lie 11.5 Å apart. There, at one mean-value k-point, away from Γ, VASP relaxed 35 defect structures with PBEsol, and then, with r²SCAN+rVV10, the best at each charge that the defect held. A relaxation stops, often at its first step in the second functional, once it is predicted to gain under 4 meV more in the first or 8 meV in the second, and that gain is counted. One that runs out of steps may have up to 50 meV left. The size correction (after Kumagai and Oba) uses a static permittivity of 13.7 to 14.7 by axis, from our DFT code's perturbation theory with r²SCAN. That functional gives this crystal a direct gap of only 0.31 eV, so the permittivity is a rough one, from a coarse k-mesh that avoids the points of high symmetry.", "The band edges are HSE06's, by our DFT code, 0.6 eV apart. Aligned by the mean electrostatic potential, HSE06's valence-band top lies 0.17 eV below r²SCAN+rVV10's, and its conduction-band bottom 0.14 eV above r²SCAN+rVV10's, whose gap is 0.29 eV with the supercell's settings. These values leave out spin–orbit coupling, which narrows the ground state's gap by 0.07 eV. Unless it is said below, a deep level stays put while those edges move, so its depth changes by that edge's shift.", "The defect's levels aren't settled, since at a charge of −1 and −2 a run didn't finish or didn't settle, and at a charge of −4 the whole cell rearranged. Started from the same rearrangement, the perfect supercell gains nothing that matters in PBEsol, so the rearrangement is the defect's own, and reaches too far for this cell.", "The study goes on without counting those runs of the defect, so none of the numbers below is settled. As the Fermi level rises through the gap, the defect's charge goes from +1 to 0. (+1/0) isn't settled: at a charge of 0, a further electron may well be held like the one before it, but this method can't show by how much. It isn't known whether the defect can turn negative.", "At a charge of +1, with one unpaired electron and 95% of the atoms' spin on one Ce, it has 2 P at 2.74 to 2.81 Å and 2 Sb at 3.07 to 3.50 Å, where Cd had 2 P at 2.56 Å and 2 Sb at 2.82 Å, and lies 1.2 Å off the site.", "Formation energy, not settled: 1.95 eV with the Fermi level in mid-gap (1.66 eV at the valence-band top and 2.24 eV or less at the conduction-band bottom), under the conditions of growth that favour the defect most, with chemical potentials, counted from the elements at 0 K, of −3.23 eV for Ce and −0.18 eV for Cd, in equilibrium with solid CdSnP₂ from the Materials Project, solid CdSnSb₂ from the Materials Project, solid CeP from the Materials Project and solid SnSb from the Materials Project. These energies put the crystal 20 meV per atom above its competing phases of other formulas, which is within the functional's error, so it is taken as level with them, which narrows the chemical potentials' range or fixes them.", "At a charge of −1, −2 and −4 at least one starting structure didn't settle, or rearranged the whole cell, and is left out. Where Ce has a partly filled d or f shell, its levels are less sure, since r²SCAN misplaces such a shell. Spin–orbit coupling is left out, though it is strong in the f shell of Ce.", "These further numbers aren't settled. By r²SCAN+rVV10's own states, at +2, +1, 0, −1, −2, −3 and −4, (+1/0) lies 0.20 eV inside the conduction band.", "The remaining notes are on the crystal's structure and ground state.", "In r²SCAN+rVV10, a gap as narrow as this crystal's is often half the real one, or less."]}, "run_times": {"this_property": ["Our DFT code, r²SCAN single point, 2 runs (8 atoms): 9 s (36 k-points) and 16 s (180 k-points) on 4 vCPUs (Intel Xeon 6975P-C).", "Our DFT code, r²SCAN single point with band energies, 5 runs (8 atoms): from 8 s (100 k-points, bands at 1 k-point) to 52 s (100 k-points, bands at 177 k-points) on 4 vCPUs, summing to 1.8 min.", "Our DFT code, HSE06 single point with band energies (8 atoms, 75 k-points, bands at 4 k-points): 2.3 min on 16 vCPUs (AMD EPYC).", "Our DFT code, r²SCAN DFPT permittivity and Born charges with their ground state (8 atoms, 32 k-points): 2.9 min on 4 vCPUs (AMD EPYC 9R45).", "Our DFT code, r²SCAN DFPT Γ-point phonons with their ground state (8 atoms, 32 k-points): 21 min on 4 vCPUs (AMD EPYC 9R45).", "pydefect, finite-size charge corrections, 32 runs: 2 to 3 s each on 4 vCPUs, summing to 82 s.", "Its runs, timed or not, include those on the perfect crystal, and any on an element, but not those behind its hull of competing phases."]}}